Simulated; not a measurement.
{"formula": "CaGa2P2", "space_group": "P6_3/mmc", "property": "Seebeck coefficient against doping and temperature", "of": {"carriers": "electrons"}, "method": {"name": "Boltzmann equation at a constant relaxation time, on HSE06's bands with spin–orbit coupling, as our own script fitted them to its levels and r²SCAN's", "program": "The DFT code and BoltzTraP2 26.3.1", "known_error": "In our tests on 16 doped crystals with gaps under 1 eV in r²SCAN, it missed 66 measured coefficients by 20 μV/K in the median, and nine in ten by under 70. Our checks add no k-points between the lines that a note describes, so a value can occasionally be off by several times what they show, above all where many bands cross near an edge, as in a supercell."}, "notes": ["Each mass is that of one parabolic band with as many electrons and the same conductivity or Seebeck coefficient. Those are of the electrons alone, and count the undoped crystal's own among them.", "The values without an axis are for grains of all orientations side by side.", "While one sign of carrier conducts, the coefficient depends on how the relaxation time changes with energy, and not on its length. The second set of values has scattering in proportion to the density of states, which in doped crystals missed measurements by more, nearly always falling short, and sometimes had the wrong sign.", "The highest power factor is sought among the dopings of 10¹⁷ to 10²¹ per cm³ that give the coefficient the carriers' own sign, and leave the Fermi level within 0.5 eV of the gap.", "Doping only moves the Fermi level in the static crystal's bands, which is crude at 10²¹ per cm³. Phonon drag and polarons are left out, and whether the crystal can be so doped or so heated isn't calculated."], "caution": "Some of these results are doubtful; see the notes after them.", "values": {"net_doping_per_cm3": [1e+18, 1e+19, 1e+20, 1e+21], "seebeck_coefficient_microvolt_per_K": {"300 K": [-548, -352, -167, -41], "600 K": [-635, -439, -245, -84], "900 K": [-404, -485, -294, -121]}, "seebeck_coefficient_with_scattering_by_density_of_states_microvolt_per_K": {"300 K": [-500, -304, -125, -24], "600 K": [-567, -388, -197, -49], "900 K": [289, -377, -243, -76]}, "seebeck_coefficient_by_axis_microvolt_per_K": {"a": {"300 K": [-548, -351, -166, -42], "600 K": [-636, -438, -244, -83], "900 K": [-559, -487, -293, -119]}, "c": {"300 K": [-556, -359, -178, -34], "600 K": [-630, -443, -248, null], "900 K": [182, -464, -307, null]}}, "conductivity_over_relaxation_time_1e18_per_ohm_m_s": {"300 K": [0.086, 0.86, 8.7, 75], "600 K": [0.084, 0.84, 8.3, 73], "900 K": [0.12, 0.8, 7.8, 70]}, "conductivity_over_relaxation_time_by_axis_1e18_per_ohm_m_s": {"a": {"300 K": [0.12, 1.2, 12, 100], "600 K": [0.12, 1.2, 11, 100], "900 K": [0.14, 1.1, 11, 96]}, "c": {"300 K": [0.02, 0.2, 2.1, 17], "600 K": [0.021, 0.21, 2.1, 18], "900 K": [0.077, 0.21, 2.0, null]}}, "undoped_seebeck_coefficient_microvolt_per_K": {"600 K": 64, "900 K": 11}, "undoped_seebeck_coefficient_with_scattering_by_density_of_states_microvolt_per_K": {"600 K": 604, "900 K": 405}, "undoped_seebeck_coefficient_by_axis_microvolt_per_K": {"a": {"600 K": -367, "900 K": -303}, "c": {"600 K": 603, "900 K": 417}}, "undoped_conductivity_over_relaxation_time_1e18_per_ohm_m_s": {"600 K": 0.0049, "900 K": 0.1}, "undoped_conductivity_over_relaxation_time_by_axis_1e18_per_ohm_m_s": {"a": {"600 K": 0.0041, "900 K": 0.086}, "c": {"600 K": 0.0066, "900 K": 0.13}}, "undoped_carriers_of_each_sign_per_cm3": {"600 K": 2.3e+16, "900 K": 5.2e+17}, "fermi_level_above_the_conduction_band_bottom_eV": {"300 K": [-0.1, -0.04, 0.04, 0.22], "600 K": [-0.25, -0.13, 0.0, 0.21], "900 K": [-0.41, -0.25, -0.06, 0.2]}, "conductivity_mass_in_electron_masses": {"300 K": [0.33, 0.33, 0.32, 0.37], "600 K": [0.34, 0.34, 0.34, 0.39], "900 K": [0.36, 0.36, 0.36, 0.4]}, "seebeck_mass_in_electron_masses": {"300 K": [1.5, 1.5, 1.5, 1.4], "600 K": [1.5, 1.5, 1.5, 1.5], "900 K": [1.5, 1.5, 1.5, 1.5]}, "highest_power_factor_over_relaxation_time_1e10_W_per_m_K2_s": {"300 K": 25, "600 K": 62, "900 K": 110}, "doping_at_that_power_factor_per_cm3": {"300 K": 2e+20, "600 K": 3e+20, "900 K": 7e+20}, "seebeck_coefficient_at_that_power_factor_microvolt_per_K": {"300 K": -130, "600 K": -150, "900 K": -146}, "gap_of_these_bands_eV": 0.76}, "structure": {"cell": {"a": 3.84, "c": 16.398}, "sites": [["Ca", "2a", 0, 0, 0], ["Ga", "4f", "1/3", "2/3", 0.1754], ["P", "4f", "1/3", "2/3", 0.6155]], "relaxed_in": "r²SCAN", "starting_structure": "a calculated one from the Materials Project"}, "ground_state": {"method": "r²SCAN", "program": "dft", "energy_above_hull_meV_per_atom": 0, "magnetic_order": "none"}, "notes_on_the_results": {"notes": ["The bands are r²SCAN's, corrected by a fit to HSE06's own levels at 37 k-points. Near the edges the fit misses a point that is left out of it by about 4 meV, on average.", "The bands have a gap of 0.76 eV, against a gap of 0.45 eV in r²SCAN with spin–orbit coupling. HSE06 was made self-consistent on a thin k-mesh, which can widen a narrow gap by about 0.05 eV.", "The sums count the calculated bands' states within 1.2 eV of the band edges, with BoltzTraP2's limit on the Fermi function's argument (fd._FD_XMAX) set to 60. For the second set, our script finds the mean squared velocity at each energy in bins of 0.005 meV, on up to eight randomly shifted k-meshes.", "BoltzTraP2 interpolated the bands from 241 k-points that symmetry leaves distinct, and misses further points near the edges by about 1 meV. The crystal's lattice planes lie up to 16.4 Å apart, so each k-point near a band edge was put on a line of 12 across the zone, at right angles to those planes. As a check, the sums were repeated with lines of half as many, and with a Fourier series that is smoother from one line to the next, each time with other random shifts. That changes the given tables of Seebeck coefficients and conductivities by 5% or less, with a coefficient's size taken as at least 86 μV/K and at most 500. Any that it changes by over 5%, or doesn't give, is null, as is an axis's coefficient wherever its conductivity is. So is any mass or power factor that rests on one, or itself changes by over 10%, or whose best doping isn't settled.", "The undoped crystal's own electrons and holes change the coefficient by 10 μV/K or more up to 10¹⁸ per cm³ at 900 K, and the second set's often at heavier doping and lower temperature too. Those values hang on the gap, and on giving electrons and holes the same relaxation time.", "The undoped values hang on the gap, and the coefficient above all on the assumption that electrons and holes have the same relaxation time. At 600 K they hold only for a perfect crystal, since a real one's defects can outnumber so few carriers. At 300 K so few carriers cross the gap that they aren't given.", "The remaining notes are on the crystal's structure and ground state.", "In r²SCAN, a gap as narrow as this crystal's is often half the real one, or less."]}, "run_times": {"this_property": ["r²SCAN+SOC single point with band energies, 6 runs (10 atoms, 128 k-points): from 8 s (bands at 3 k-points) to 27 s (bands at 88 k-points) on 16 vCPUs (AMD EPYC), summing to 89 s.", "Gaussian-process model of a hybrid's correction to the bands, 3 runs: 1 s each on 4 vCPUs (Intel Xeon), summing to 3 s.", "HSE06+SOC single point with band energies, 2 runs (10 atoms, 25 k-points, light settings): 1.8 min (bands at 14 k-points) and 1.9 min (bands at 18 k-points) on 16 vCPUs (AMD EPYC).", "r²SCAN+SOC single point with band energies (10 atoms, 128 k-points, bands at 93 k-points): 37 s on 16 vCPUs (Intel Xeon).", "BoltzTraP2, band interpolation and Boltzmann transport, 3 runs (10 atoms, 8 bands): from 10 s (193 irreducible k-points) to 13 s (241 irreducible k-points) on 4 vCPUs (AMD EPYC), summing to 33 s.", "Together these used 95 vCPU-minutes."]}}